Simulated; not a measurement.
{"formula": "LaOS", "space_group": "Cmce", "property": "vacancy", "of": {"defect": "S vacancy", "charge": 0}, "method": {"name": "r²SCAN supercell, relaxed in a fixed cell", "program": "dft", "known_error": "In 25 pure metals the vacancy's energy was 0.3 eV from the measured one on average and up to 1.1 eV off, and five vacancies other than O's in compounds with a gap were 0.2 to 1.1 eV too low; no alloy or metallic compound was checked, and of magnetic compounds only two oxides, whose O vacancies were 0.3 and 0.9 eV too high."}, "notes": ["It is in a supercell of 72 atoms that repeats every 11.9 Å.", "In the compound the chemical potential of S is at most its element's, and wherever it is lower, the vacancy costs less by as much.", "Only the neutral defect was calculated, though in a crystal with a gap a charged one may cost less.", "The remaining notes are on the crystal's structure and ground state.", "The gap in r²SCAN is typically 20 to 30% too narrow, by our tests."], "values": {"formation_energy_with_its_atom_put_in_its_element_eV": 0.75, "the_same_with_no_atom_moved_eV": 1.38, "element_as": "orthorhombic S₈ (space group Fddd)", "change_of_net_moment_muB": 0.0}, "structure": {"cell": {"a": 13.271, "b": 5.95, "c": 5.945}, "sites": [["La", "8d", 0.1612, 0, 0], ["O", "8e", 0.25, 0.2442, 0.25], ["S", "8f", 0, 0.1247, 0.625]], "relaxed_in": "r²SCAN", "starting_structure": "a measured one from the Crystallography Open Database"}, "ground_state": {"method": "r²SCAN", "program": "dft", "energy_above_hull_meV_per_atom": 0, "magnetic_order": "none"}, "notes_on_the_results": {"notes": ["Relaxing moves the nearest atom, S, by 1.07 Å inwards.", "The crystal's gap in r²SCAN is 1.83 eV, and the vacancy leaves no level deep in it, and no free electrons or holes.", "A learned potential (PET-OMat) gave DFT its first guess, and found no other low minimum by pushing the atoms around this vacancy. From the undistorted crystal, DFT reached the same energy."]}, "run_times": {"this_property": ["The learned potential PET-OMat, relaxations of a supercell with a vacancy (71 atoms, 1 defect position): 28 s on 16 vCPUs (AMD EPYC).", "r²SCAN relaxation in a fixed cell, 3 runs (8 k-points): from 48 s (72 atoms, 5 steps) to 1.7 min (71 atoms, 10 steps) on 16 vCPUs (AMD EPYC), summing to 3.8 min.", "r²SCAN single point, 6 runs (71 atoms): from 29 s (8 k-points) to 81 s (8 k-points, spin-polarised) on 16 vCPUs (AMD EPYC), summing to 5.9 min.", "r²SCAN single point, 2 runs (12 atoms): 8 s (48 k-points) and 11 s (96 k-points) on 4 vCPUs (AMD EPYC).", "Together these used 2.7 vCPU-hours.", "Its runs, timed or not, include those on the perfect crystal, but not any shared ones behind its element's energy."]}}